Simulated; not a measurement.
{"formula": "TbHoZn2As2O2", "space_group": "P4mm", "property": "electric field gradients and quadrupole couplings", "method": {"name": "r²SCAN", "program": "our DFT code", "known_error": "In our tests on 74 crystals, 83 quadrupole couplings of various elements lay typically 10% from the measured ones, and within 25% four times in five, though small ones can be far off."}, "notes": ["The gradients are for atoms at rest. Vzz is the tensor's principal value of largest size. A coupling is the size of eQVzz/h, for the isotope's tabulated quadrupole moment Q (Stone, IAEA, INDC(NDS)-0833, 2021). A site's number counts its element's sites in the structure's order.", "Any hyperfine field from the 4f moments of Tb and Ho is left out.", "The remaining notes are on the crystal's structure and ground state.", "Tb and Ho are calculated as trivalent, with their 4f electrons held in the core, so those moments and levels are left out. Their PAW files are pslibrary's, regenerated with an added f projector that was set by agreement with VASP.", "Tb's filled 4f level can really lie above the anions' bands, and narrow the gap greatly.", "The gap in r²SCAN is typically 20 to 30% too narrow, by our tests."], "values": {"sites": {"Tb": {"Vzz_1e21_V_per_m2": null}, "Ho": {"Vzz_1e21_V_per_m2": null}, "Zn": {"Vzz_1e21_V_per_m2": -0.86, "asymmetry": 0.44, "isotope": "67Zn", "quadrupole_coupling_size_MHz": 2.54, "highest_NQR_line_MHz": 0.737}, "As1": {"Vzz_1e21_V_per_m2": 2.08, "asymmetry": 0.0, "Vzz_axis": "along c", "isotope": "75As", "quadrupole_coupling_size_MHz": 15.6, "highest_NQR_line_MHz": 7.81}, "As2": {"Vzz_1e21_V_per_m2": 2.25, "asymmetry": 0.0, "Vzz_axis": "along c", "isotope": "75As", "quadrupole_coupling_size_MHz": 16.9, "highest_NQR_line_MHz": 8.46}, "O": {"Vzz_1e21_V_per_m2": 0.47, "asymmetry": 0.51, "isotope": "17O", "quadrupole_coupling_size_MHz": 0.288, "highest_NQR_line_MHz": 0.083}}}, "structure": {"cell": {"a": 3.929, "c": 8.862}, "sites": [["Tb", "1a", 0, 0, 0], ["Ho", "1b", 0.5, 0.5, 0.2448], ["Zn", "2c", 0.5, 0, 0.6235], ["As", "1a", 0, 0, 0.4429], ["As", "1b", 0.5, 0.5, 0.8049], ["O", "2c", 0.5, 0, 0.1257]], "relaxed_in": "r²SCAN", "starting_structure": "a calculated one from the Open Quantum Materials Database"}, "ground_state": {"method": "r²SCAN", "program": "our DFT code", "energy_above_hull_meV_per_atom": 0, "magnetic_order_without_4f_moments": "none"}, "notes_on_the_results": {"notes": ["In 10²¹ V/m², Vzz comes out as +15.6 (asymmetry 0.00) at Tb and +19.9 (asymmetry 0.00) at Ho. That isn't given as a value, since the 4f electrons are frozen as a round shell, which leaves out their own gradient.", "By Löwdin's projections, As1's p orbital along the axis of Vzz holds 1.48 electrons, and the two across it 1.51 each on average; As2's p orbital along the axis of Vzz holds 1.49 electrons, and the two across it 1.51 each on average. These counts move charge from anions to cations, so they compare only between sites with like neighbours, and to about 0.03 electron. In our tests an imbalance of under 0.2 electron followed the gradient poorly."]}, "run_times": {"this_property": ["Our DFT code, r²SCAN single point with electric field gradients (8 atoms, 294 k-points): 8 s on 4 vCPUs (AMD EPYC).", "Our DFT code, r²SCAN single point (8 atoms, 294 k-points): 10 s on 4 vCPUs (AMD EPYC).", "Together these used 72 vCPU-seconds."]}}